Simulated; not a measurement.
{"material": "amorphous Si₉₂Ge₈ oxide", "nominal_atomic_percent": {"Ge": 2.67, "O": 66.67, "Si": 30.67}, "how_its_cells_were_made": "The learned potential PET-MAD-S 1.6 cooled 6 melts of about 100 atoms (starting temperature 4200 to 4500 K) at 93 to 99 K/ps, with its pressure corrected to DFT's, to 45% of their starting temperature, and then to 300 K in a few ps. VASP, in r²SCAN+rVV10 without spin, then relaxed each glass's atoms and volume at 0 K. Springs kept the hot anions from pairing. So fast a quench leaves more disorder than a real glass has, and the composition may really crystallise or unmix.", "cell": "Number 4 of 6. One cell's values scatter about the glass's.", "atoms_in_the_cell": {"Ge": 3, "O": 68, "Si": 31}, "structure": {"method": "A learned potential's quench, last relaxed in r²SCAN+rVV10 by our DFT code.", "cubic_cell_side_angstrom": 11.731, "positions_angstrom": {"Ge": [[8.38, 3.05, 6.28], [8.13, 0.64, 1.69], [5.87, 1.75, 8.83]], "O": [[1.66, 6.05, 10.96], [3.87, 3.12, 3.1], [1.37, 3.73, 9.98], [6.57, 5.47, 8.53], [5.19, 3.07, 0.84], [8.34, 8.73, 9.72], [9.12, 4.76, 3.52], [0.49, 2.9, 7.65], [8.2, 7.0, 11.56], [0.7, 3.01, 3.01], [3.78, 7.45, 3.57], [6.76, 9.2, 0.12], [3.44, 7.78, 10.27], [4.75, 7.32, 7.98], [8.17, 1.63, 0.19], [11.38, 5.13, 2.05], [0.12, 10.32, 1.23], [4.54, 5.37, 2.05], [6.59, 3.97, 2.84], [7.42, 4.19, 5.39], [3.08, 3.59, 8.06], [5.57, 1.92, 4.16], [9.94, 1.19, 9.76], [3.82, 4.49, 10.84], [9.54, 10.68, 8.46], [4.74, 0.5, 9.1], [6.32, 11.29, 4.81], [8.06, 3.31, 8.0], [6.75, 11.32, 1.6], [9.0, 4.96, 1.03], [0.36, 1.82, 5.28], [5.46, 2.63, 7.4], [4.82, 5.08, 6.66], [7.01, 6.28, 3.88], [5.32, 9.2, 2.28], [8.64, 8.14, 4.73], [8.43, 4.62, 10.23], [5.98, 8.48, 4.7], [2.11, 1.42, 9.2], [6.07, 3.31, 9.92], [2.49, 1.25, 3.77], [6.91, 6.88, 6.45], [0.23, 11.57, 8.42], [7.38, 1.1, 9.35], [6.41, 5.13, 11.67], [9.69, 11.64, 1.66], [4.97, 9.64, 9.34], [7.72, 1.51, 5.84], [4.0, 0.69, 5.53], [10.75, 9.65, 10.61], [8.54, 11.04, 10.86], [0.05, 0.34, 3.19], [3.52, 3.12, 5.55], [4.93, 10.52, 6.95], [2.99, 7.25, 1.12], [1.22, 8.56, 11.41], [7.99, 9.1, 2.4], [9.78, 7.15, 2.54], [10.07, 3.42, 6.05], [2.72, 10.72, 8.51], [10.38, 9.68, 3.31], [1.28, 11.1, 10.73], [6.05, 7.44, 10.16], [7.96, 1.3, 3.29], [2.05, 5.49, 2.95], [4.0, 9.98, 4.48], [1.79, 3.99, 0.83], [10.25, 1.18, 7.1]], "Si": [[5.29, 4.03, 11.31], [4.76, 8.05, 9.43], [4.79, 11.06, 5.42], [3.87, 1.98, 4.39], [9.33, 9.97, 9.91], [2.17, 4.54, 11.11], [2.34, 7.44, 11.39], [4.73, 8.75, 3.72], [7.53, 4.75, 3.88], [8.02, 5.41, 11.6], [7.33, 8.13, 10.82], [0.39, 9.93, 11.43], [6.71, 9.7, 1.64], [9.86, 5.54, 2.3], [5.04, 3.83, 2.32], [1.75, 2.9, 8.66], [1.08, 4.37, 2.25], [5.74, 6.21, 7.35], [10.94, 10.94, 2.41], [6.87, 1.06, 4.51], [3.33, 6.37, 2.44], [1.6, 11.63, 9.24], [11.22, 2.35, 6.5], [10.42, 0.31, 8.44], [8.51, 0.88, 10.51], [7.18, 7.46, 4.97], [7.38, 4.24, 9.09], [9.24, 8.52, 3.25], [4.34, 10.79, 8.42], [4.2, 3.6, 6.89], [0.93, 1.58, 3.78]]}}, "density": {"method": "The volume that VASP's r²SCAN+rVV10 gave after the learned potential's quench.", "known_error": "It was 4% from the measured density (root mean square) in 45 oxide glasses and dense films.", "caution": "Some of these results are doubtful; see the notes after them.", "g_per_cm3": 2.24, "notes_on_the_results": {"caution": ["In this cell, 12% of the volume lies over 2.2 Å from any atom, where silica's cells have under 10%. Such holes can put the density, the conductivity and the dielectric constants far under a dense film's."]}}, "thermal_conductivity": {"method": "Calculated by the harmonic theory of Allen and Feldman, in r²SCAN+rVV10 without spin, by our plane-wave PAW DFT code. That relaxed the cell's atoms again at its volume, to 0.003 eV/Å, and found its force constants by perturbation theory, at 500 eV and Γ. They were interpolated to 4×4×4 wavevectors, with the long-ranged forces of the Born charges. A mode's diffusivity sums its couplings to the others by the heat flux, and we gave that sum's delta function a Gaussian's standard deviation of 1.4 meV, which is four spacings of the lower half of the modes. The modes have Bose–Einstein statistics, and the structure is frozen at every temperature. Anharmonicity, the long free paths of sound waves, any electrons' heat and a film's interfaces are left out.", "known_error": "It usually reads low, and it failed its check on films. For about 55 bulk oxide glasses at room temperature, it gave a median 0.8 of the measured value, and 0.65 to 1.1 for eight in ten. About a quarter of those were measured as diffusivities, which we multiplied by our own heat capacities. For 19 oxide and nitride films the median was 0.8 too, but that range was 0.5 to 1.6, and it predicted the changes between one laboratory's films no better than assuming none. In–Zn and In–Ga–Zn oxides read 0.45 to 0.75, and no oxide of Hf or Zr could be checked. Other temperatures are nearly unchecked, and the cold values can be much lower still, as Si₃N₄'s was at 100 K.", "at_300_k_w_per_m_k": 0.897, "along_x_y_and_z_at_300_k_w_per_m_k": [0.902, 0.875, 0.914], "by_temperature_w_per_m_k": {"100 K": 0.462, "150 K": 0.636, "200 K": 0.753, "250 K": 0.836, "300 K": 0.897, "400 K": 0.98, "500 K": 1.03, "600 K": 1.06}}, "dielectric_response": {"method": "Perturbation theory in r²SCAN+rVV10 by our DFT code, on a shifted 2×2×2 mesh, with the ions' part from the harmonic modes at Γ. One soft mode can dominate that part in a cell.", "known_error": "These weren't themselves checked against measurements. In 356 oxide cells both constants were a median 2% above those of a method in VASP, whose static constant erred by about 25% against measured oxides. That one was 1.6 to 1.8 times too high for five of nine films with much La or Zr, and only 0.4 to 0.6 of the four highest measured constants, those of Nb₂O₅, SrTa₂O₆, LaLuO₃ and a bismuth borate.", "electronic_dielectric_constant": 2.12, "static_dielectric_constant": 3.85, "mean_born_charges_e": {"Ge": 3.23, "O": -1.61, "Si": 3.23}}, "run_times": ["r²SCAN+rVV10 relaxation, perturbation theory with a field and Allen–Feldman sums in our DFT code (102 atoms): 954 s on 16 vCPUs (AMD EPYC)."]}